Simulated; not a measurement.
{"formula": "Cs2Sn3Cl8", "space_group": "C2/m", "property": "Mössbauer parameters", "of": {"nucleus": "119Sn"}, "method": {"name": "r²SCAN+rVV10", "program": "dft", "known_error": "In our tests its isomer shifts missed 27 measured ones by 0.12 mm/s on average, and its splittings were typically a quarter off, and too large for tin(II)."}, "notes": ["The parameters are for atoms at rest. Velocities are for the γ ray of 23.87 keV. The splitting has the sign of eQVzz, for the excited level's tabulated quadrupole moment Q of −132 mb (Stone, IAEA, INDC(NDS)-0833, 2021). A site's number counts its element's sites in the structure's order.", "The isomer shift is against CaSnO₃ or SnO₂, from the density at the nucleus by a straight line that is fitted to the measured shifts of 27 sites. How well it ranks similar crystals hasn't been tested.", "Spin–orbit coupling is left out, which can move the gradients at and beside Sn. In our tests it moved some heavy elements' by next to nothing, and Bi's in Bi₂Se₃ by over half.", "Where the asymmetry is near 1, the signs and Vzz's axis say little.", "The remaining notes are on the crystal's structure and ground state.", "The gap of a halide in r²SCAN+rVV10 is typically 25 to 35% too narrow, by our tests."], "caution": "The crystal's structure or ground state is in some doubt; see the notes after the results.", "values": {"sites": {"Sn1": {"isomer_shift_mm_per_s": 4.4, "quadrupole_splitting_mm_per_s": 0.2, "Vzz_1e21_V_per_m2": -2.25, "asymmetry": 0.75, "Vzz_axis": "at 49° to its shortest bond (to Cl)"}, "Sn2": {"isomer_shift_mm_per_s": 4.0, "quadrupole_splitting_mm_per_s": -0.66, "Vzz_1e21_V_per_m2": 7.1, "asymmetry": 0.85, "Vzz_axis": "at 50° to its shortest bond (to Cl)"}}, "mean_isomer_shift_mm_per_s": 4.13}, "structure": {"cell": {"a": 16.086, "b": 7.507, "c": 7.803, "beta": 108.59}, "sites": [["Cs", "4i", 0.2672, 0, 0.7961], ["Sn", "2a", 0, 0, 0], ["Sn", "4h", 0, 0.2318, 0.5], ["Cl", "4i", 0.1293, 0, 0.3494], ["Cl", "4i", 0.3993, 0, 0.5358], ["Cl", "8j", 0.0964, 0.2514, 0.8649]], "relaxed_in": "r²SCAN+rVV10", "starting_structure": "a calculated one from the Alexandria database"}, "ground_state": {"method": "r²SCAN+rVV10", "program": "dft", "energy_above_hull_meV_per_atom": 85, "magnetic_order": "none"}, "notes_on_the_results": {"notes": ["By Löwdin's projections, Sn1's valence shell holds 1.96 s and 1.30 p electrons, of which the p orbital along the axis of Vzz holds 0.45 electrons, and the two across it 0.42 each on average; Sn2's valence shell holds 1.87 s and 1.40 p electrons, of which the p orbital along the axis of Vzz holds 0.42 electrons, and the two across it 0.49 each on average. These counts move charge from anions to cations, so they compare only between sites with like neighbours, and to about 0.03 electron. In our tests an imbalance of under 0.2 electron followed the gradient poorly. In a few test crystals an s electron was worth about +3.6 mm/s of shift, and a p electron −0.4.", "The remaining notes are on the crystal's structure and ground state.", "The crystal's relaxation moved far from the starting structure."]}, "run_times": {"this_property": ["r²SCAN+rVV10 single point with electric field gradients (13 atoms, 96 k-points): 16 s on 16 vCPUs (Intel Xeon).", "r²SCAN+rVV10 single point (13 atoms, 96 k-points): 16 s on 16 vCPUs (Intel Xeon).", "Together these used 8.5 vCPU-minutes."]}}